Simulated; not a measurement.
{"formula": "LiNd2HO3", "space_group": "Immm", "property": "electric field gradients and quadrupole couplings", "method": {"name": "r²SCAN", "program": "our DFT code", "known_error": "In our tests on 74 crystals, 83 quadrupole couplings of various elements lay typically 10% from the measured ones, and within 25% four times in five, though small ones can be far off."}, "notes": ["The gradients are for atoms at rest. Vzz is the tensor's principal value of largest size. A coupling is the size of eQVzz/h, for the isotope's tabulated quadrupole moment Q (Stone, IAEA, INDC(NDS)-0833, 2021). A site's number counts its element's sites in the structure's order.", "Our tests had no ²H. Where water or a CH₃, NH₃ or NH₄ group turns, a measured coupling is an average, and can be far smaller.", "Any hyperfine field from the 4f moments of Nd is left out.", "The remaining notes are on the crystal's structure and ground state.", "Nd is calculated as trivalent, with its 4f electrons held in the core, so their moment and levels are left out. Its PAW file is pslibrary's, regenerated with an added f projector that was set by agreement with VASP.", "The gap in r²SCAN is usually too narrow, but the 4f levels that are left out, above all Pr's and Tb's, can really lie inside a wide gap, and make the real one narrower still."], "caution": "Some of these results are doubtful; see the notes after them.", "structure": {"cell": {"a": 3.488, "b": 3.685, "c": 12.669}, "sites": [["Li", "2a", 0, 0, 0], ["Nd", "4i", 0, 0, 0.3642], ["O", "2d", 0.5, 0, 0.5], ["O", "4i", 0, 0, 0.176], ["H", "2b", 0, 0.5, 0.5]], "relaxed_in": "r²SCAN", "starting_structure": "a calculated one from the Materials Project"}, "values": {"sites": {"Li": {"Vzz_1e21_V_per_m2": -0.32, "asymmetry": 0.3, "Vzz_axis": "along b (towards a neighbouring O)", "isotope": "7Li", "quadrupole_coupling_size_MHz": 0.31, "highest_NQR_line_MHz": 0.157}, "Nd": {"Vzz_1e21_V_per_m2": null}, "O1": {"Vzz_1e21_V_per_m2": -4.28, "asymmetry": 0.1, "isotope": "17O", "quadrupole_coupling_size_MHz": 2.65, "highest_NQR_line_MHz": 0.794}, "O2": {"Vzz_1e21_V_per_m2": -2.41, "asymmetry": 0.05, "isotope": "17O", "quadrupole_coupling_size_MHz": 1.49, "highest_NQR_line_MHz": 0.447}, "H": {"Vzz_1e21_V_per_m2": 0.24, "asymmetry": 0.17, "isotope": "2H", "quadrupole_coupling_size_MHz": 0.017, "highest_NQR_line_MHz": 0.013}}}, "ground_state": {"method": "r²SCAN", "program": "our DFT code", "energy_above_hull_meV_per_atom": 0, "magnetic_order_without_4f_moments": "none"}, "notes_on_the_results": {"notes": ["In 10²¹ V/m², Vzz comes out as +10.9 (asymmetry 0.99) at Nd. That isn't given as a value, since the 4f electrons are frozen as a round shell, which leaves out their own gradient.", "Where the asymmetry is near 1, Vzz's sign and axis say little."]}, "run_times": {"this_property": ["Our DFT code, r²SCAN single point with electric field gradients (7 atoms, 480 k-points): 5 s on 4 vCPUs (AMD EPYC)."]}}